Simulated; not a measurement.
{"formula": "La4Ni2N", "space_group": "C2/m", "property": "plasma frequency and Fermi velocity", "method": {"name": "r²SCAN", "program": "The DFT code and BoltzTraP2 26.3.1", "known_error": "In our tests on 28 metals, its plasma frequencies missed the measured ones by 13% in the median and were mostly too high, most of all in the magnets Fe and FeSn, at 1.7 and 2.6 times the measured."}, "notes": ["BoltzTraP2 interpolated the bands from 952 irreducible k-points. The sums over the Fermi surface are at 300 K, without spin–orbit coupling. The plasma frequency is Drude's, unscreened. All electrons are taken to have one mean free path λ, which isn't calculated. Correlations that make electrons heavier are left out."], "values": {"plasma_frequency_eV": 2.46, "rms_fermi_velocity_1e5_m_per_s": 2.58, "resistivity_times_mean_free_path_1e-16_ohm_m2": 22.6, "lowest_plasma_frequency_eV": 2.2, "highest_plasma_frequency_eV": 2.76, "resistivity_times_mean_free_path_along_best_axis_1e-16_ohm_m2": 18.2, "resistivity_times_mean_free_path_along_worst_axis_1e-16_ohm_m2": 29.0}, "structure": {"cell": {"a": 13.272, "b": 3.78, "c": 7.948, "beta": 124.42}, "sites": [["La", "4i", 0.0931, 0, 0.3908], ["La", "4i", 0.3515, 0, 0.9523], ["Ni", "4i", 0.3927, 0, 0.3289], ["N", "2a", 0, 0, 0]], "relaxed_in": "r²SCAN", "starting_structure": "a calculated one from the Alexandria database"}, "ground_state": {"method": "r²SCAN", "program": "dft", "energy_above_hull_meV_per_atom": 50, "magnetic_order": "none"}, "notes_on_the_results": {"notes": ["The plasma frequency is 2.76 eV along b, 2.38 at 11° from c and 2.20 at 11° from the normal to the bc plane, with a root mean square of 2.46. On their own k-mesh, these sums have 0.82 states per eV and atom at the Fermi level.", "The resistivity times λ is 18.2 × 10⁻¹⁶ Ω m² along b, 23.0 at 9° from c and 29.0 at 9° from the normal to the bc plane, with a harmonic mean of 22.6."]}, "run_times": {"this_property": ["r²SCAN single point with band energies, 5 runs (7 atoms, 288 k-points): from 7 s (bands at 137 k-points) to 84 s (bands at 952 k-points) on 16 vCPUs, summing to 2.0 min.", "BoltzTraP2, band interpolation and Boltzmann transport, 3 runs (7 atoms): from 3 s (4 bands, 137 irreducible k-points) to 5 s (5 bands, 952 irreducible k-points) on 4 vCPUs (AMD EPYC), summing to 11 s.", "Together these used 33 vCPU-minutes."]}}